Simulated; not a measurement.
{"formula": "Sc4C2SbSe", "space_group": "P-6m2", "property": "Mössbauer parameters", "of": {"nucleus": "121Sb"}, "method": {"name": "r²SCAN", "program": "dft", "known_error": "In our tests its isomer shifts missed 16 measured ones by 0.5 mm/s on average, and its quadrupole couplings missed 83 measured ones of various elements, three of them Sb's, by 10% in the median."}, "notes": ["The parameters are for atoms at rest. Velocities are for the γ ray of 37.13 keV. The coupling is eQVzz, for the ground level's tabulated quadrupole moment Q of −543 mb (Stone, IAEA, INDC(NDS)-0833, 2021).", "The isomer shift is against InSb, from the density at the nucleus by a straight line that is fitted to the measured shifts of 16 sites. In our tests that line put InSb itself at +0.47 mm/s, and not at zero. How well it ranks similar crystals hasn't been tested.", "Spin–orbit coupling is left out, which can move the gradients at and beside Sb. In our tests it moved some heavy elements' by next to nothing, and Bi's in Bi₂Se₃ by over half."], "values": {"sites": {"Sb": {"isomer_shift_mm_per_s": -0.58, "quadrupole_coupling_mm_per_s": 15.19, "Vzz_1e21_V_per_m2": -34.6, "asymmetry": 0, "Vzz_axis": "along c"}}}, "structure": {"cell": {"a": 3.47, "c": 13.206}, "sites": [["Sc", "2g", 0, 0, 0.3587], ["Sc", "2h", "1/3", "2/3", 0.1768], ["C", "2i", "2/3", "1/3", 0.2654], ["Sb", "1a", 0, 0, 0], ["Se", "1d", "1/3", "2/3", 0.5]], "relaxed_in": "r²SCAN", "starting_structure": "a calculated one from the Open Quantum Materials Database"}, "ground_state": {"method": "r²SCAN", "program": "dft", "energy_above_hull_meV_per_atom": 3, "magnetic_order": "none"}, "notes_on_the_results": {"notes": ["By Löwdin's projections, Sb's valence shell holds 1.69 s and 3.71 p electrons, of which the p orbital along the axis of Vzz holds 1.47 electrons, and the two across it 1.12 each on average. These counts move charge from anions to cations, so they compare only between sites with like neighbours, and to about 0.03 electron. In our tests such counts followed large changes of a gradient, but not always those of about 10%. In a few test crystals an s electron was worth about −19 mm/s of shift, and a p electron +1."]}, "run_times": {"this_property": ["r²SCAN single point with electric field gradients (8 atoms, 4,032 k-points): 17 s on 16 vCPUs (AMD EPYC).", "r²SCAN single point with electric field gradients (8 atoms, 1,620 k-points): 35 s on 4 vCPUs (AMD EPYC).", "r²SCAN single point (8 atoms, 784 k-points): 27 s on 4 vCPUs (AMD EPYC).", "Together these used 8.7 vCPU-minutes."]}}